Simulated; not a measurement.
{"material": "amorphous Si₈₃B₁₇ oxynitride with 60% N", "nominal_atomic_percent": {"B": 6.87, "N": 35.74, "O": 23.83, "Si": 33.56}, "how_its_cells_were_made": "The learned potential PET-MAD-S 1.6 cooled 6 melts of about 102 atoms (starting temperature 3900 to 4300 K) at 110 to 120 K/ps, with its pressure corrected to DFT's, to 45% of their starting temperature, and then to 300 K in a few ps. VASP, in r²SCAN+rVV10 without spin, then relaxed each glass's atoms and volume at 0 K. Springs kept the hot anions from pairing. So fast a quench leaves more disorder than a real glass has, and the composition may really crystallise or unmix.", "caution": "Some of these results are doubtful; see the notes after them.", "cell": "Number 6 of 6. One cell's values scatter about the glass's.", "atoms_in_the_cell": {"B": 7, "N": 37, "O": 25, "Si": 35}, "structure": {"method": "A learned potential's quench, last relaxed in r²SCAN+rVV10 by our DFT code.", "cubic_cell_side_angstrom": 10.718, "positions_angstrom": {"B": [[6.38, 1.5, 1.34], [7.7, 8.76, 9.35], [0.25, 9.36, 6.28], [0.45, 5.83, 7.05], [5.75, 2.57, 8.66], [7.33, 5.35, 1.77], [5.51, 8.61, 10.6]], "N": [[2.48, 9.38, 0.56], [8.95, 3.23, 6.43], [1.33, 6.76, 4.74], [3.34, 2.82, 10.07], [9.81, 6.21, 6.42], [8.68, 7.67, 9.08], [0.05, 5.2, 1.67], [9.96, 9.02, 7.18], [7.09, 8.59, 2.86], [0.8, 4.5, 6.69], [2.42, 0.16, 9.28], [5.21, 3.93, 8.67], [9.1, 0.9, 7.1], [9.25, 8.88, 1.25], [9.98, 4.85, 4.3], [4.72, 7.87, 0.94], [7.38, 0.37, 1.56], [2.11, 1.44, 1.08], [10.5, 2.55, 2.43], [9.47, 7.79, 3.96], [7.82, 6.39, 0.86], [5.94, 0.08, 4.19], [7.92, 9.74, 5.5], [10.12, 10.47, 2.95], [0.7, 6.8, 8.02], [7.41, 9.84, 8.43], [1.06, 9.66, 5.36], [0.39, 3.25, 10.34], [4.87, 9.44, 9.6], [6.93, 8.61, 10.59], [5.86, 5.26, 2.04], [1.33, 6.13, 10.53], [2.89, 6.36, 2.24], [2.91, 8.88, 3.35], [10.55, 0.55, 0.39], [2.78, 5.11, 8.43], [5.01, 1.34, 8.59]], "O": [[7.23, 5.51, 8.89], [3.52, 4.04, 5.99], [6.27, 4.39, 6.41], [0.23, 1.8, 4.99], [2.48, 2.42, 7.62], [3.97, 3.3, 2.01], [5.49, 6.62, 7.3], [7.17, 2.51, 8.66], [9.56, 5.28, 9.77], [2.83, 7.93, 8.97], [4.81, 10.12, 2.04], [6.75, 1.53, 6.3], [4.14, 5.42, 10.7], [6.58, 2.64, 2.03], [4.87, 5.91, 4.83], [7.19, 7.16, 5.3], [4.89, 8.39, 5.19], [8.49, 1.46, 4.44], [5.31, 10.06, 6.94], [5.14, 1.39, 0.71], [1.83, 0.7, 3.48], [5.38, 3.42, 4.17], [8.25, 4.48, 2.33], [3.5, 10.71, 5.29], [0.81, 7.76, 2.28]], "Si": [[2.38, 3.99, 7.15], [10.41, 6.53, 4.67], [2.3, 10.17, 4.37], [5.7, 10.44, 8.45], [6.07, 5.16, 7.85], [0.13, 4.81, 10.66], [9.93, 4.46, 5.95], [0.28, 1.2, 3.43], [7.89, 8.35, 4.42], [1.32, 6.32, 1.46], [9.54, 1.77, 5.69], [9.23, 10.63, 1.4], [3.16, 9.35, 9.67], [4.92, 10.0, 5.39], [1.57, 0.11, 0.18], [4.47, 6.21, 1.36], [3.83, 4.33, 9.55], [5.45, 3.67, 2.58], [0.48, 2.18, 0.83], [6.32, 10.13, 2.63], [7.75, 8.06, 1.29], [3.24, 1.62, 8.82], [3.65, 2.18, 0.87], [7.27, 0.59, 5.05], [5.61, 7.05, 5.7], [2.22, 7.35, 3.53], [3.65, 9.03, 1.77], [7.91, 2.17, 7.3], [4.97, 4.37, 5.38], [8.27, 6.19, 9.92], [10.19, 8.74, 2.7], [9.86, 7.45, 7.83], [2.02, 6.53, 9.04], [8.53, 10.0, 7.09], [9.86, 4.2, 2.71]]}}, "density": {"method": "The volume that VASP's r²SCAN+rVV10 gave after the learned potential's quench.", "known_error": "It was 4% from the measured density (root mean square) in 45 oxide glasses and dense films.", "g_per_cm3": 2.67}, "thermal_conductivity": {"method": "Calculated by the harmonic theory of Allen and Feldman, in r²SCAN+rVV10 without spin, by our plane-wave PAW DFT code. That relaxed the cell's atoms again at its volume, to 0.003 eV/Å, and found its force constants by perturbation theory, at 500 eV and Γ. They were interpolated to 4×4×4 wavevectors, with the long-ranged forces of the Born charges. A mode's diffusivity sums its couplings to the others by the heat flux, and we gave that sum's delta function a Gaussian's standard deviation of 1.8 meV, which is four spacings of the lower half of the modes. The modes have Bose–Einstein statistics, and the structure is frozen at every temperature. Anharmonicity, the long free paths of sound waves, any electrons' heat and a film's interfaces are left out.", "known_error": "It usually reads low, and it failed its check on films. For about 55 bulk oxide glasses at room temperature, it gave a median 0.8 of the measured value, and 0.65 to 1.1 for eight in ten. About a quarter of those were measured as diffusivities, which we multiplied by our own heat capacities. For 19 oxide and nitride films the median was 0.8 too, but that range was 0.5 to 1.6, and it predicted the changes between one laboratory's films no better than assuming none. In–Zn and In–Ga–Zn oxides read 0.45 to 0.75, and no oxide of Hf or Zr could be checked. Other temperatures are nearly unchecked, and the cold values can be much lower still, as Si₃N₄'s was at 100 K.", "cautions": ["Some of these results are doubtful; see the notes after them."], "at_300_k_w_per_m_k": 1.06, "along_x_y_and_z_at_300_k_w_per_m_k": [1.08, 1.15, 0.95], "by_temperature_w_per_m_k": {"100 K": 0.408, "150 K": 0.64, "200 K": 0.819, "250 K": 0.957, "300 K": 1.06, "400 K": 1.21, "500 K": 1.3, "600 K": 1.36}, "notes_on_the_results": {"cautions": ["In this cell, halving or doubling the Gaussian changes the value at 100 K by 10%."]}}, "dielectric_response": {"method": "Perturbation theory in r²SCAN+rVV10 by our DFT code, on a shifted 2×2×2 mesh, with the ions' part from the harmonic modes at Γ. One soft mode can dominate that part in a cell.", "known_error": "These weren't themselves checked against measurements. In 356 oxide cells both constants were a median 2% above those of a method in VASP, whose static constant erred by about 25% against measured oxides. That one was 1.6 to 1.8 times too high for five of nine films with much La or Zr, and only 0.4 to 0.6 of the four highest measured constants, those of Nb₂O₅, SrTa₂O₆, LaLuO₃ and a bismuth borate.", "electronic_dielectric_constant": 3.2, "static_dielectric_constant": 6.03, "mean_born_charges_e": {"B": 2.0, "N": -2.19, "O": -1.84, "Si": 3.23}}, "notes_on_the_results": {"caution": ["In this cell, as last relaxed in r²SCAN+rVV10 by our DFT code, boron has only two neighbours within 2 Å at 1 of 7 sites. The learned potential's fast quench often leaves such atoms, which a real glass needn't have. In r²SCAN+rVV10, cells with them typically have a harmonic mode at 1,800 to 2,100 cm⁻¹, which cells without them lack."]}, "run_times": ["r²SCAN+rVV10 relaxation, perturbation theory with a field and Allen–Feldman sums in our DFT code (104 atoms): 384 s on 16 vCPUs (AMD EPYC)."]}